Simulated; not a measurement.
{"formula": "SrCu2O2", "space_group": "I4_1/amd", "property": "point defect", "of": {"defect": "interstitial O"}, "method": {"name": "HSE06 supercell at one k-point, with the atoms held where r²SCAN left them after a search in PBEsol, and corrected for its size", "program": "VASP 6.6.1, with our DFT code for the band gap and the permittivities, and pydefect 0.10.1 for the correction", "known_error": "This sort of defect wasn't checked systematically, but donors' levels deeper than 0.1 eV were 0.3 eV from measured ones on average, and anion vacancies' 0.5 eV."}, "notes": ["Charges from 0 to −2 were calculated, in a supercell of 50 atoms whose images lie 9.8 Å apart. There, at one mean-value k-point, away from Γ, VASP relaxed ten defect structures with PBEsol, and then, with r²SCAN, the best at each charge that the defect held. A relaxation stops, often at its first step in the second functional, once it is predicted to gain under 4 meV more in the first or 8 meV in the second, and that gain is counted. One that runs out of steps may have up to 50 meV left. The size correction (after Kumagai and Oba) uses a static permittivity of 8.8 to 15.9 by axis.", "Each charge's spin was chosen in PBEsol, at a k-point that splits degenerate levels, so a higher one may be the true one. Only its likeliest places were calculated, so a lower one may have been missed. Only the nearest neighbours are listed, so longer bonds may be left out.", "The remaining notes are on the crystal's structure and ground state.", "r²SCAN binds monovalent Cu in oxides too weakly against divalent Cu and the metal, by about 0.1 eV for each Cu atom in our test against measurement. So it makes Cu₂O unstable against CuO and Cu, though the real one is stable.", "r²SCAN puts Cu's and Ag's filled d levels too high, so such a compound's gap is typically 0.8 to 1.5 eV too narrow, and can close."], "caution": "Some of these results are doubtful; see the notes after them.", "values": {"host_band_gap_eV": 3.19, "stable_charges": [0, -1, -2], "further_charges_may_be_stable": true, "transition_levels": [{"charges": "0/-1", "above_valence_band_eV": 0.98, "below_conduction_band_eV": 2.21}, {"charges": "-1/-2", "above_valence_band_eV": 2.35, "below_conduction_band_eV": 0.84}]}, "structure": {"origin_choice": 2, "cell": {"a": 5.459, "c": 9.795}, "sites": [["Sr", "4a", 0, 0.75, 0.125], ["Cu", "8d", 0, 0, 0.5], ["O", "8e", 0, 0.25, 0.1251]], "relaxed_in": "r²SCAN", "starting_structure": "a calculated one from the Materials Project"}, "ground_state": {"method": "r²SCAN", "program": "our DFT code", "energy_above_hull_meV_per_atom": 29, "magnetic_order": "none"}, "notes_on_the_results": {"notes": ["VASP then ran HSE06 on three of the defect's structures and on the perfect cell, with the atoms held. Those are the states that were stable in r²SCAN or might become so, and the hybrid hasn't tested any other charge. The valence-band top is the perfect cell's highest level, moved by r²SCAN's step from its k-point to the true top, and the gap of 3.2 eV is HSE06's by our DFT code.", "As the Fermi level rises through the gap, the defect's charge goes from 0 to −1, then −2. (0/−1) lies 0.98 eV above the valence-band top and 2.21 eV below the conduction-band bottom. (−1/−2) lies 2.35 eV above the valence-band top and 0.84 eV below the conduction-band bottom. No positive state was found to be stable in the gap.", "Counting from the valence-band top, the study from r²SCAN's energies, in the same gap, has (0/−1) at 1.53 eV; (−1/−2) at 2.61 eV.", "At a charge of −2, it has 2 Cu at 1.91 to 1.98 Å and 2 Sr at 2.20 to 2.30 Å, and one O atom has moved 0.9 Å away from it. At a charge of −1, with one unpaired electron and 78% of the atoms' spin on two Cu and one O, it has 2 Cu at 1.90 to 1.94 Å and 2 Sr at 2.33 to 2.53 Å, and 2 O atoms have moved 0.6 to 0.7 Å away from it. At a charge of 0, it has 2 Cu at 1.86 to 1.89 Å and 2 Sr at 2.46 to 2.60 Å.", "No run was made at a positive charge, since the search stops where PBEsol shows no level of the defect's own for more holes, so such a state isn't ruled out. Not every starting structure settled in the search for a distortion that traps a hole at a charge of −2, so a lower state at a charge of −1 may have been missed.", "HSE06 often makes so wide a gap too narrow, by a few tenths of an eV or, in the widest, by over 2 eV, so levels may lie further from one edge or both than is given, and one just inside the true gap may be missed."]}, "run_times": {"this_property": ["Our DFT code, r²SCAN single point (10 atoms, 75 k-points): 5 s on 4 vCPUs (Intel Xeon Platinum 8488C).", "Our DFT code, HSE06 single point (10 atoms, 75 k-points): 12 s on 16 vCPUs (AMD EPYC).", "Our DFT code, r²SCAN single point with band energies (10 atoms, 147 k-points, bands at 4 k-points): 7 s on 4 vCPUs (AMD EPYC).", "Our DFT code, r²SCAN DFPT Γ-point phonons, permittivity and Born charges with their ground state (10 atoms, 5×5×5 k-mesh, further k-points of its own for the field's response): 24 s on 16 vCPUs (AMD EPYC).", "pydefect, finite-size charge corrections, 14 runs: 2 to 3 s each on 4 vCPUs, summing to 31 s.", "Its runs, timed or not, include those on the perfect crystal, and the semilocal search for the defect's structures."]}}